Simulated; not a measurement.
{"material": "amorphous SiO₂/largely crystalline HfO₂ with an oxide layer of Sm, at 3.6×10¹⁴ cations/cm²", "family": "thinner and thicker dipole layers between amorphous silica and largely crystalline hafnia", "design": {"dopant": "Sm", "codopant": null, "share": 50, "cations": 4}, "added_cations_1e14_per_cm2": {"Sm": 3.63}, "method": "Learned potentials made this structure. NEP89 quenched the two films, and PET-MAD relaxed them, and then, with every mass set to 25 u, melted the middle of the stack at 5000 K, held it at 3200 K for 4.5 ps, cooled it to 1400 K in 9 ps and then to 100 K, and relaxed it. r²SCAN in our DFT code at 500 eV (PAW, Γ point, dipole correction) then relaxed it for up to 12 steps, towards 0.12 eV/Å. Atoms tagged 0 stayed where the potentials put them, and those tagged 2 moved as one body. The undoped stacks' and crystalline oxides' values were calculated beforehand in our DFT code, with the same PAW files. A threshold shift is the vacuum step of a blank, which is the same stack with a layer of HfO₂, less this stack's. The learned potential is poor for open 4f shells, so it melted Y in place of Sm, and only the DFT relaxation tells the two apart. There Sm is trivalent, with its 4f electrons held in the core, so their levels are left out of the gap. The blank's layer has as many cations as this one. What HSE06 adds to the blank is taken from a blank with eight. No cell was tested for whether bonds still join the silica to the hafnia.", "check_against_measurements": "At this dose the method failed its check. With La, Al and Y, mean shifts from the blank were 0.165 V off, where predicting no shift gives 0.166, though the three came out in the measured order. From the stack with no layer, which wasn't the check's zero, they were 0.05 V off. The measured values were interpolated or scaled from other doses, and the other elements and quantities are unchecked at this one. No measured shift was compared for Sm.", "limits": "There is no silicon channel, gate metal or fixed charge, and the layer was put at the interface by hand. The potentials have no explicit long-range electrostatics. PET-MAD's energies favour large dipoles more than r²SCAN's do, so it probably exaggerates differences between layers. The slab's free faces can set its gap. The melt's height is fixed by an assumed volume for each oxide, which the added thickness mostly repeats.", "note": "This is one small glass. Its step scatters from glass to glass by 0.6 to 1.2 V, depending on the layer, so only the mean of many is a prediction. A state's shares are as our DFT code divides it among the atoms, and another division would give other shares.", "caution": "Some of these results are doubtful; see the notes after them.", "zero_of_the_shifts": "The blank only adds HfO₂ to HfO₂, which should shift nothing, yet its vacuum step lies 0.21 ± 0.05 V from that of the stack with no layer, for an unknown cause. So the zero of these shifts is unsure by about that much, and those from the blank were mostly more negative than the measured ones.", "threshold_shift_of_all_cells_V": {"mean": -0.344, "standard_error": 0.074, "cells": 128, "mean_from_the_stack_with_no_layer": -0.13}, "r2SCAN": {"vacuum_step_hafnia_less_silica_eV": 0.612, "slab_gap_eV": 2.222, "highest_filled_state_shares": {"O": 0.94, "Si": 0.0, "Hf": 0.04, "Sm": 0.02}, "lowest_empty_state_shares": {"O": 0.51, "Si": 0.49, "Hf": 0.0, "Sm": 0.0}, "threshold_shift_V": -1.529, "largest_force_left_eV_per_angstrom": 0.447, "dopants": {"Sm": {"effective_coordination_number": 4.91, "oxygen_bond_angstrom": 2.282, "share_of_its_oxygens_on_Si": 0.44, "share_of_its_oxygens_on_Hf": 0.72}}, "Si_O_Si_bridges": 42, "oxygens_on_one_Si": 11, "O_O_bonds": 0}, "structure_from_the_learned_potentials": {"cell_angstrom": [10.5, 10.5, 28.0], "elements": "O Si O O O O O O Si Si O O O Si O O O Si O O Si O O O Si Si O Si Si Si Si O O O O O O Si Si O Si O Si O O O O O Si Si O O O Si O O O Si O O Si O Si O O Si Si O O O O O Hf O O O Hf O O O O O O O O O Hf O Hf O O O O O O O Hf O O O O O Hf O Hf O O O Hf O Hf Hf Hf O O O Hf O Hf Hf O O O Hf Hf O Hf O Hf O O Hf O O O Hf O Hf Hf Hf O Hf O O Sm Sm O O O Sm Sm O O O", "tags": "1100001100011111010100011011000110001000100101011100010010010101011010002121112222112222121221221112211112122222121211112112212221221111121221111111111111", "positions_angstrom": [[8.684, 4.466, 12.402], [0.508, 1.451, 9.16], [7.84, 9.416, 5.791], [8.157, 5.403, 7.58], [1.144, 0.239, 6.038], [3.814, 4.537, 5.778], [6.321, 8.351, 10.245], [6.914, 0.771, 9.745], [5.002, 1.686, 6.314], [2.759, 5.348, 6.741], [5.724, 2.92, 5.568], [4.888, 1.538, 12.56], [4.712, 10.303, 10.46], [4.888, 10.463, 12.127], [9.887, 8.535, 13.227], [6.479, 6.724, 12.424], [7.448, 3.324, 9.089], [9.781, 5.078, 11.447], [1.737, 1.59, 8.16], [3.477, 9.871, 12.708], [8.158, 5.497, 5.953], [0.932, 2.723, 5.84], [3.029, 6.828, 6.16], [9.35, 4.963, 9.876], [10.447, 8.181, 11.726], [9.995, 9.21, 8.844], [9.73, 8.829, 10.381], [1.284, 2.937, 11.848], [6.322, 9.556, 6.357], [4.019, 7.942, 6.775], [8.679, 4.283, 8.631], [5.339, 5.876, 10.124], [10.121, 6.628, 11.629], [1.177, 5.092, 6.64], [6.14, 9.698, 7.975], [0.122, 8.522, 5.795], [2.295, 7.637, 13.666], [4.744, 5.787, 8.637], [5.435, 4.437, 6.022], [9.903, 0.354, 8.893], [5.583, 7.161, 11.161], [5.652, 0.36, 5.697], [0.051, 3.935, 6.418], [4.956, 4.2, 12.657], [9.838, 3.474, 7.812], [5.215, 2.835, 10.312], [8.956, 8.503, 7.831], [0.712, 2.531, 13.254], [2.845, 8.435, 12.377], [6.257, 2.204, 9.246], [4.578, 7.365, 8.212], [5.369, 8.294, 5.943], [9.338, 4.465, 5.464], [8.014, 6.131, 16.649], [8.583, 6.984, 5.553], [2.973, 9.179, 6.685], [0.619, 1.996, 10.601], [1.333, 9.26, 6.642], [5.412, 1.902, 7.859], [2.881, 2.96, 11.579], [9.041, 8.372, 6.209], [4.018, 7.47, 11.704], [1.845, 1.586, 6.54], [7.206, 7.305, 17.542], [5.596, 4.886, 7.584], [4.511, 2.921, 11.787], [6.04, 9.845, 9.605], [3.397, 1.702, 6.131], [1.508, 8.584, 11.448], [3.217, 5.222, 8.324], [0.969, 8.95, 8.198], [6.674, 5.241, 5.323], [6.514, 7.79, 22.25], [7.669, 6.336, 15.053], [10.47, 6.051, 22.624], [9.322, 6.167, 19.14], [0.661, 7.57, 14.984], [1.32, 9.644, 18.104], [2.412, 9.547, 22.671], [5.216, 9.538, 22.62], [2.73, 4.292, 20.847], [0.011, 4.303, 20.66], [9.159, 3.537, 15.317], [1.363, 4.44, 16.932], [2.412, 6.041, 22.665], [7.986, 0.793, 20.859], [6.512, 0.79, 22.247], [7.658, 9.543, 22.677], [0.053, 4.719, 18.479], [0.017, 0.794, 20.663], [8.768, 0.732, 16.724], [10.462, 2.554, 22.614], [2.736, 0.792, 20.856], [3.979, 9.509, 18.945], [5.267, 7.784, 20.662], [7.989, 7.797, 20.866], [2.945, 9.353, 16.941], [4.094, 3.977, 17.046], [9.316, 3.071, 18.437], [5.26, 4.289, 20.654], [2.406, 2.546, 22.666], [6.167, 9.686, 12.647], [7.943, 9.389, 17.144], [9.227, 9.189, 18.867], [5.076, 0.824, 18.537], [0.019, 7.808, 20.671], [1.579, 9.683, 15.442], [7.983, 4.298, 20.854], [3.85, 6.041, 21.137], [7.653, 2.543, 22.665], [9.101, 6.047, 21.15], [1.262, 4.295, 22.244], [2.98, 5.795, 17.18], [5.265, 0.786, 20.659], [1.699, 7.452, 16.687], [5.215, 6.034, 22.616], [5.42, 7.908, 18.542], [0.857, 1.876, 16.206], [0.089, 7.75, 18.39], [0.692, 3.519, 15.092], [5.211, 2.542, 22.613], [3.776, 5.91, 15.383], [1.455, 6.188, 18.819], [1.268, 7.797, 22.254], [1.263, 0.796, 22.248], [4.392, 6.054, 18.839], [3.852, 9.542, 21.142], [7.658, 6.04, 22.675], [9.096, 2.547, 21.14], [6.44, 9.721, 18.428], [10.468, 9.555, 22.634], [3.847, 2.543, 21.136], [4.145, 2.464, 19.123], [6.449, 2.118, 17.823], [4.019, 0.701, 16.712], [8.174, 2.719, 16.833], [2.859, 3.369, 14.602], [6.508, 4.291, 22.242], [0.255, 0.118, 16.678], [9.105, 9.547, 21.154], [2.737, 7.795, 20.859], [4.309, 2.616, 15.687], [7.39, 4.722, 17.215], [9.807, 8.689, 16.311], [5.621, 4.11, 18.534], [7.504, 8.331, 13.691], [4.245, 7.868, 16.98], [0.902, 5.604, 14.477], [7.029, 9.232, 15.467], [3.065, 5.403, 13.592], [7.031, 4.608, 13.761], [9.671, 6.202, 16.822], [0.795, 4.436, 11.496], [6.154, 3.046, 15.148]]}, "structure_after_r2SCAN": {"cell_angstrom": [10.5, 10.5, 28.0], "elements": "O Si O O O O O O Si Si O O O Si O O O Si O O Si O O O Si Si O Si Si Si Si O O O O O O Si Si O Si O Si O O O O O Si Si O O O Si O O O Si O O Si O Si O O Si Si O O O O O Hf O O O Hf O O O O O O O O O Hf O Hf O O O O O O O Hf O O O O O Hf O Hf O O O Hf O Hf Hf Hf O O O Hf O Hf Hf O O O Hf Hf O Hf O Hf O O Hf O O O Hf O Hf Hf Hf O Hf O O Sm Sm O O O Sm Sm O O O", "tags": "1100001100011111010100011011000110001000100101011100010010010101011010002121112222112222121221221112211112122222121211112112212221221111121221111111111111", "positions_angstrom": [[8.972, 4.871, 12.338], [0.632, 1.284, 9.243], [7.84, 9.416, 5.791], [8.157, 5.403, 7.58], [1.144, 0.239, 6.038], [3.814, 4.537, 5.778], [6.38, 8.36, 10.158], [6.978, 0.772, 9.698], [5.002, 1.686, 6.314], [2.759, 5.348, 6.741], [5.724, 2.92, 5.568], [4.976, 1.605, 12.538], [4.731, 10.357, 10.394], [5.014, 10.56, 12.048], [10.148, 8.362, 13.046], [6.542, 6.82, 12.359], [7.448, 3.324, 9.089], [10.063, 5.162, 11.253], [1.737, 1.59, 8.16], [3.702, 9.9, 12.74], [8.158, 5.497, 5.953], [0.932, 2.723, 5.84], [3.029, 6.828, 6.16], [9.353, 5.1, 9.79], [10.77, 8.146, 11.566], [9.995, 9.21, 8.844], [9.807, 8.765, 10.368], [1.456, 2.808, 11.796], [6.322, 9.556, 6.357], [4.019, 7.942, 6.775], [8.679, 4.283, 8.631], [5.382, 5.88, 10.098], [10.872, 6.581, 11.266], [1.177, 5.092, 6.64], [6.14, 9.698, 7.975], [0.122, 8.522, 5.795], [2.329, 7.728, 13.482], [4.744, 5.787, 8.637], [5.435, 4.437, 6.022], [9.903, 0.354, 8.893], [5.658, 7.194, 11.088], [5.652, 0.36, 5.697], [0.051, 3.935, 6.418], [5.201, 4.247, 12.528], [9.838, 3.474, 7.812], [5.251, 2.822, 10.249], [8.956, 8.503, 7.831], [0.936, 2.448, 13.222], [2.977, 8.554, 12.281], [6.291, 2.187, 9.216], [4.578, 7.365, 8.212], [5.369, 8.294, 5.943], [9.338, 4.465, 5.464], [8.447, 6.334, 16.394], [8.583, 6.984, 5.553], [2.973, 9.179, 6.685], [0.935, 1.597, 10.727], [1.333, 9.26, 6.642], [5.412, 1.902, 7.859], [3.033, 3.073, 11.53], [9.041, 8.372, 6.209], [4.097, 7.548, 11.576], [1.845, 1.586, 6.54], [7.64, 7.464, 17.316], [5.596, 4.886, 7.584], [4.649, 2.976, 11.745], [6.08, 9.867, 9.597], [3.397, 1.702, 6.131], [1.717, 8.846, 11.274], [3.217, 5.222, 8.324], [0.969, 8.95, 8.198], [6.674, 5.241, 5.323], [6.938, 8.02, 21.942], [8.124, 6.632, 14.819], [10.894, 6.281, 22.316], [9.754, 6.367, 18.803], [0.739, 7.418, 14.828], [1.796, 9.723, 17.938], [2.836, 9.777, 22.363], [5.641, 9.769, 22.312], [3.154, 4.522, 20.539], [0.435, 4.533, 20.352], [9.492, 3.649, 15.034], [1.787, 4.679, 16.663], [2.836, 6.272, 22.357], [8.41, 1.023, 20.552], [6.936, 1.02, 21.939], [8.082, 9.774, 22.369], [0.499, 4.901, 18.228], [0.441, 1.024, 20.356], [9.132, 0.871, 16.411], [10.886, 2.785, 22.306], [3.16, 1.022, 20.548], [4.405, 9.706, 18.628], [5.691, 8.014, 20.354], [8.413, 8.027, 20.558], [3.338, 9.56, 16.656], [4.489, 4.205, 16.71], [9.673, 3.309, 18.245], [5.684, 4.519, 20.346], [2.83, 2.776, 22.358], [6.392, 9.885, 12.37], [8.329, 9.569, 16.88], [9.706, 9.506, 18.564], [5.52, 1.021, 18.263], [0.443, 8.038, 20.363], [1.985, 10.223, 15.362], [8.407, 4.528, 20.546], [4.274, 6.271, 20.829], [8.077, 2.774, 22.358], [9.525, 6.277, 20.842], [1.687, 4.526, 21.936], [3.397, 6.023, 16.857], [5.69, 1.016, 20.351], [2.072, 7.651, 16.292], [5.639, 6.265, 22.308], [5.795, 8.12, 18.242], [1.038, 2.18, 16.393], [0.552, 7.976, 18.16], [1.044, 3.576, 14.969], [5.635, 2.772, 22.305], [4.148, 6.106, 15.022], [1.888, 6.418, 18.512], [1.692, 8.027, 21.946], [1.687, 1.026, 21.94], [4.768, 6.294, 18.538], [4.276, 9.773, 20.834], [8.082, 6.27, 22.367], [9.52, 2.777, 20.832], [6.873, 9.891, 18.198], [10.892, 9.785, 22.327], [4.271, 2.773, 20.828], [4.563, 2.664, 18.798], [6.913, 2.265, 17.58], [4.442, 0.888, 16.458], [8.64, 2.826, 16.611], [3.121, 3.427, 14.401], [6.932, 4.521, 21.934], [0.629, 0.307, 16.65], [9.529, 9.777, 20.846], [3.161, 8.025, 20.551], [4.631, 2.726, 15.454], [7.827, 4.888, 16.781], [10.185, 8.845, 16.112], [6.082, 4.338, 18.21], [7.773, 8.52, 13.447], [4.657, 8.056, 16.641], [1.111, 5.546, 14.189], [7.295, 9.451, 15.261], [3.284, 5.502, 13.267], [7.297, 4.766, 13.731], [10.116, 6.35, 16.46], [0.807, 4.124, 11.149], [6.483, 3.043, 14.945]]}, "notes_on_the_results": {"known_limit": "Where our DFT code holds a lanthanide's 4f shell in the core, it uses pslibrary's PAW files with an added f projector. That projector was set by agreement with VASP, so a repeat in VASP isn't wholly independent. "}, "run_times": ["melt and quench of 2 cells with the learned potential PET-MAD, 64 runs (154 atoms): 2,962 to 6,970 s each on 4 vCPUs (AMD EPYC).", "r²SCAN relaxation in our DFT code, 128 runs (154 atoms): 125 to 928 s each on 16 vCPUs (AMD EPYC, Intel Xeon).", "HSE06 single point in our DFT code, 4 runs (154 atoms): 391 to 704 s each on 16 vCPUs (AMD EPYC, Intel Xeon)."]}